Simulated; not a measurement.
{"formula": "As2Te2Se", "space_group": "R-3m", "property": "surface energy and band edges", "of": {"face": "(0 0 0 1)", "termination": "Te, with As at 1.62 Å beneath it as cut"}, "method": {"name": "r²SCAN+rVV10 on a slab, with HSE06 for the band edges that are marked so", "program": "dft", "known_error": "In our tests on ten faces, ionisation energies were on average 0.4 eV off in HSE06 and 0.8 in r²SCAN, and up to 1.1 and 1.7 too low (MgO), and seven faces' affinities 0.3 and 0.4 eV off on average, and up to 0.9 and 1.2; the surface energy is untested."}, "notes": ["Layers, chains or molecules can stay where the learned potential left them, with forces under the limit, so the outer atoms' moves are unsure.", "The cut breaks no bond between nearest neighbours.", "The slab is bare and stoichiometric. A learned potential (PET-OMat) chose its cut and starting positions, from which r²SCAN+rVV10 relaxed it, with its middle held. A reconstruction may have been missed.", "The remaining notes are on the crystal's structure and ground state.", "Without spin–orbit coupling, a narrow gap in r²SCAN+rVV10 of a compound of Sb, Te, Hg or Tl can be too wide as well as too narrow.", "With spin–orbit coupling a gap in r²SCAN+rVV10 is usually too narrow, so it needn't be nearer the real one than the gap without."], "structure": {"cell": {"a": 3.954, "c": 29.543}, "sites": [["As", "6c", 0, 0, 0.3898], ["Te", "6c", 0, 0, 0.2221], ["Se", "3a", 0, 0, 0]], "relaxed_in": "r²SCAN+rVV10", "starting_structure": "a calculated one, made by putting other elements into a structure from the Materials Project or the Crystallography Open Database and relaxing it with the learned potential PET-OMat", "slab": {"atoms": 15, "thickness_A": 29.5, "surface_cell": {"a": 3.95, "b": 3.95, "gamma": 120.0}}}, "values": {"surface_energy_J_per_m2": 0.18, "cleavage_energy_meV_per_A2": 21.9, "ionisation_energy_eV": 4.83, "electron_affinity_eV": 4.23, "ionisation_energy_hse06_eV": 4.94, "electron_affinity_hse06_eV": 4.12, "gap_at_face_eV": 0.6, "tensile_surface_stress_averaged_over_directions_N_per_m": 0.2, "outer_atoms_move_out_from_slab_middle_A": {"Te": -0.02}}, "ground_state": {"method": "r²SCAN+rVV10", "program": "dft", "energy_above_hull_meV_per_atom": 2, "magnetic_order": "none"}, "notes_on_the_results": {"notes": ["The values leave out spin–orbit coupling, which takes the crystal's gap from 0.60 to 0.42 eV, and can move both band edges."]}, "run_times": {"this_property": ["The learned potential PET-OMat, first guess at the structure, which DFT may not use (5 atoms): 8 s on 4 vCPUs (Intel Xeon).", "The learned potential PET-OMat, screening and relaxations of candidate slabs, 3 runs (at most 128 atoms): from 36 s (1 face) to 77 s (14 faces) on 16 vCPUs, summing to 2.8 min.", "r²SCAN+rVV10 relaxation in a fixed cell (10 atoms, 36 k-points, cell with vacuum, 5 steps): 17 s on 4 vCPUs (Intel Xeon Platinum 8488C).", "r²SCAN+rVV10 relaxation in a fixed cell, 4 runs (cell with vacuum): from 8 s (15 atoms, 36 k-points, 2 steps) to 74 s (30 atoms, 12 k-points, 10 steps) on 16 vCPUs (AMD EPYC), summing to 3.0 min.", "r²SCAN+rVV10 single point, 6 runs: from 7 s (10 atoms, 64 k-points, cell with vacuum) to 20 s (5 atoms, 336 k-points) on 4 vCPUs, summing to 75 s.", "r²SCAN+rVV10 single point, 4 runs (cell with vacuum): from 14 s (30 atoms, 10 k-points) to 29 s (40 atoms, 24 k-points) on 16 vCPUs (AMD EPYC), summing to 85 s.", "r²SCAN+rVV10 single point with band energies, 2 runs (cell with vacuum): 9 s (15 atoms, 64 k-points, bands at 16 k-points) and 48 s (40 atoms, 24 k-points, bands at 21 k-points) on 16 vCPUs (AMD EPYC).", "r²SCAN+rVV10 single point with band energies, 2 runs (5 atoms, bands at 1 k-point): 6 s (121 k-points) and 6 s (169 k-points) on 4 vCPUs (AMD EPYC).", "HSE06 single point with band energies (5 atoms, 121 k-points, bands at 9 k-points): 19 s on 16 vCPUs (AMD EPYC).", "HSE06 single point, 2 runs (cell with vacuum): 39 s (10 atoms, 25 k-points) and 45 min (30 atoms, 10 k-points) on 16 vCPUs (AMD EPYC).", "Together these used 15 vCPU-hours.", "These runs were for 3 cuts of its faces together."]}}